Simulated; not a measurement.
{"subject": "Diffusion of one Nb adatom at a close-packed step of Cu(100)", "series": ["Adatoms at a close-packed step of Cu(100), in which the adatom changes", "Nb adatoms at a close-packed step of metals' fcc (100) faces, in which the substrate's metal changes"], "substrate": "The cell has Cu₈₀ and one adatom, in 10.07 × 11.54 Å at 84°, and is 22.9 Å high. It was cut from the fcc crystal (a = 3.561 Å in r²SCAN+rVV10), with close-packed rows along x, and its lowest 40 atoms are held. The slab is the vicinal (9 1 1) face, whose straight steps have no kinks and lie only four or five rows apart. The clean slab was relaxed in each semilocal method, also from one random shake, which found nothing lower by over 0.02 eV. No other reconstruction was tried, whatever the real face does.", "method": {"r²SCAN+rVV10": "Plane-wave PAW in the DFT code, with a cutoff of 450 eV (the middle of a smooth one), 3 × 3 k-points centred on Γ, Gaussian smearing of 0.15 eV extrapolated to zero, and a dipole correction. Spin is collinear, with a free moment. Each site and saddle is converged to 0.03 eV/Å on DFT's own forces, and each saddle's DFT curvature along its path is negative or nearly zero, unless a doubt says otherwise. Forces had an SCF tolerance of 1e-6 eV an atom, which is looser than the default. Each energy had the default, and the program's search for lower electronic states.", "PBEsol": "Converged in the same way at its own lattice constant (+0.1%), with a cutoff of 420 eV. Its points began at r²SCAN+rVV10's, and it had no search of its own for other sites or paths.", "RPBE": "Converged in the same way at its own lattice constant (+3.2%), with a cutoff of 420 eV. Its points began at r²SCAN+rVV10's, and it had no search of its own for other sites or paths.", "search": "The learned potential PET-MAD-S v1.6.0 and then PET-OMat-S v1.0.0, corrected to this case's 43 r²SCAN+rVV10 points, proposed the structures. From 21 unlike places it found 4 sites and traced 6 paths between sites, and 1 exchange with one surface atom, of which DFT followed the lowest if it came within about 0.6 eV of the hops. Every energy here is DFT's, but which sites a saddle joins, and the stability of each point in other directions, rest on that corrected potential.", "left_out": "The energies have no zero-point or thermal part, and no spin–orbit coupling. The cell is neutral, and the surface has no defects but those named."}, "known_errors": ["Against 5 measured barriers along steps, r²SCAN+rVV10's median error is 35% (0.27 eV), and against 10 measured Ehrlich–Schwoebel barriers it is 0.15 eV (120% of their mean size), with 0.68 eV the worst. PBEsol's are 39% and 136%, and RPBE's 30% and 98%. Always guessing the median measured value would err by 18% and 0.05 eV (44%), so both miss our marks. It was noticed afterwards that one measured descent probably counts from a trap at the step's brink. Counted so, r²SCAN+rVV10's median error falls to 0.10 eV (85%), which still misses. Real steps have kinks, at which descent can be easier. On flat faces, mostly of metals, r²SCAN+rVV10's barriers have a median error of 26% against 87 measurements, which misses our mark of 20%.", "Against 26 measured adsorption energies of metal atoms, nearly all on metals, r²SCAN+rVV10's median error is 26% (0.53 eV; always guessing the measured median gives 15%), and it binds too strongly in 21. That misses our mark of 10%.", "A harder search from other starts, begun on another potential, was made for 7 random cases of this sort (1 slower one had not ended, and may do worse). It changed none of 27 barriers by over 0.03 eV, and 1 more had a value in only one of the searches. Rearranged structures are only met by chance, and it met one over 0.1 eV below the usual search's lowest in none of those cases.", "In 4 random cases at steps, one more layer with a finer k-mesh and more vacuum changed barriers by a mean of 0.02 eV (4% of their mean size) and at most 0.05 eV, and adsorption energies by a mean of 0.01 eV (1% or less of their mean size) and at most 0.01 eV. It changed one case's Ehrlich–Schwoebel barriers by more, from +0.09 to -0.06 eV by a hop, and from -0.07 to -0.16 by exchange. Wider terraces weren't tried. "], "meanings": "An adsorption energy is from the clean slab and the free atom, and is negative where the atom binds. The terrace's hop runs along the step, between the first and second rows behind the edge's own. A barrier for descending counts from the lowest site at the brink, or from the terrace's if the brink has none. An Ehrlich–Schwoebel barrier is the descent's saddle less that of the terrace's hop. In an exchange the adatom takes the place of an atom of the edge, and pushes it out to the step's foot. Exchange on the terrace and along the foot isn't covered, though on some (100) faces it is the terrace's easier move.", "doubts": ["Some of these results are doubtful; see the notes after them."], "energies_eV": {"barrier for hopping on the terrace": {"r²SCAN+rVV10": 0.533, "PBEsol": 0.661, "RPBE": 0.543}, "barrier for hopping along the step's foot": {"r²SCAN+rVV10": 0.306, "PBEsol": 0.364, "RPBE": 0.303}, "barrier for descending by a hop": {"r²SCAN+rVV10": 1.135, "PBEsol": 1.36, "RPBE": 1.094}, "Ehrlich–Schwoebel barrier, by a hop": {"r²SCAN+rVV10": 0.715, "PBEsol": 0.844, "RPBE": 0.634}, "barrier for descending by exchange": {"r²SCAN+rVV10": 0.379, "PBEsol": 0.293, "RPBE": 0.29}, "Ehrlich–Schwoebel barrier, by exchange": {"r²SCAN+rVV10": -0.041, "PBEsol": -0.223, "RPBE": -0.17}, "energy at the step's foot, from the terrace": {"r²SCAN+rVV10": -0.772, "PBEsol": -0.828, "RPBE": -0.654}, "adsorption energy at the step's foot": {"r²SCAN+rVV10": -4.5, "PBEsol": -5.241, "RPBE": -3.916}, "adsorption energy in the rearranged structure": {"r²SCAN+rVV10": -4.741}}, "agreement_between_methods": ["The barrier for hopping along the step's foot spans 0.061 eV among these 3 methods, or 19% of their mean size.", "The adsorption energy at the step's foot spans 1.325 eV among these 3 methods, or 29% of their mean size.", "Of descent by a hop and descent by exchange, descent by exchange is lower in r²SCAN+rVV10, PBEsol and RPBE.", "They agree on the sign of each energy that more than one of them gives."], "rates_per_second": {"about": "At 25, 100, 250 and 400 °C, for crossing one copy of that saddle from the site that its barrier counts from, by transition-state theory with no tunnelling or recrossing. Every method takes r²SCAN+rVV10's prefactors, which treat the adatom alone, on a held slab, as a quantum harmonic oscillator. The prefactors haven't been checked against measurements, and an error of 0.1 eV in a barrier changes a rate 49-fold at 25 °C and 5.6-fold at 400 °C.", "hopping on the terrace": {"prefactor": "3.0e12, 3.0e12, 3.0e12, 3.0e12 (from vibrations of 3.0, 3.1 and 4.4 THz at the site, and 3.0 and 4.6 THz across the saddle)", "r²SCAN+rVV10": "2.9e3, 1.9e5, 2.2e7, 3.0e8", "PBEsol": "2.0e1, 3.5e3, 1.3e6, 3.3e7", "RPBE": "2.0e3, 1.4e5, 1.7e7, 2.5e8", "fastest_over_slowest": "1.5e2, 54, 17, 9.1"}, "hopping along the step's foot": {"prefactor": "2.6e12, 2.6e12, 2.6e12, 2.6e12 (from vibrations of 2.6, 3.8 and 4.4 THz at the site, and 3.6 and 4.6 THz across the saddle)", "r²SCAN+rVV10": "1.8e7, 1.9e8, 2.9e9, 1.3e10", "PBEsol": "1.8e6, 3.2e7, 8.1e8, 4.9e9", "RPBE": "2.0e7, 2.1e8, 3.1e9, 1.4e10", "fastest_over_slowest": "11, 6.7, 3.9, 2.9"}, "descending by a hop": {"prefactor": "3.8e12, 3.8e12, 3.8e12, 3.8e12 (from vibrations of 2.9, 3.0 and 4.4 THz at the site, and 2.4 and 4.3 THz across the saddle)", "r²SCAN+rVV10": "2.5e-7, 1.8e-3, 4.4e1, 1.2e4", "PBEsol": "3.9e-11, 1.6e-6, 3.0e-1, 2.5e2", "RPBE": "1.2e-6, 6.3e-3, 1.1e2, 2.4e4", "fastest_over_slowest": "3.1e4, 3.9e3, 3.7e2, 98"}, "descending by exchange": {"prefactor": "3.0e12, 3.0e12, 3.0e12, 3.0e12 (assumed to be that for hopping on the terrace, so these rates may be tenfold off or more)", "r²SCAN+rVV10": "1.2e6, 2.3e7, 6.6e8, 4.3e9", "PBEsol": "3.3e7, 3.3e8, 4.4e9, 1.9e10", "RPBE": "3.7e7, 3.6e8, 4.8e9, 2.0e10", "fastest_over_slowest": "32, 16, 7.2, 4.6"}}, "sites_and_saddles_in_r²SCAN+rVV10": {"terrace site": {"nearest_neighbours_A": "1 Cu at 2.51, 1 Cu at 2.52, 1 Cu at 2.53, 1 Cu at 2.54", "distance_beyond_the_edge's_row_A": -3.77, "height_over_the_edge's_row_A": 1.82, "most_displaced_atom_of_the_slab": "Cu, by 0.06 Å", "adatom's_Bader_charge_e": 0.66, "adatom's_Hirshfeld_moment_muB": 2.43, "cell's_moment_muB": 2.84, "change_in_the_work_function_eV": -0.65, "atoms_around_the_adatom_A": "Nb 0.00 0.00 0.00; Cu -1.30 -0.98 -1.92; Cu 1.31 -0.98 -1.92; Cu -1.29 1.56 -1.52; Cu 1.30 1.56 -1.52; Cu 0.00 0.58 -3.45"}, "saddle on the terrace": {"energy_over_the_terrace_site_eV": 0.533, "nearest_neighbours_A": "1 Cu at 2.41, 1 Cu at 2.43", "distance_beyond_the_edge's_row_A": -3.76, "height_over_the_edge's_row_A": 1.93, "most_displaced_atom_of_the_slab": "Cu, by 0.17 Å", "adatom's_Bader_charge_e": 0.61, "adatom's_Hirshfeld_moment_muB": 2.85, "cell's_moment_muB": 3.27, "change_in_the_work_function_eV": -0.66, "adatom's_rough_share_of_the_motion_along_the_path": 0.94, "atoms_around_the_adatom_A": "Nb 0.00 0.00 0.00; Cu 0.00 -1.01 -2.18; Cu 0.00 1.67 -1.76; Cu -2.46 -0.92 -1.95; Cu 2.46 -0.93 -1.95; Cu 2.46 1.51 -1.58; Cu -2.46 1.52 -1.58; Cu 1.27 0.59 -3.59; Cu -1.28 0.59 -3.59; Cu 0.00 -3.41 -2.41"}, "site at the brink": {"energy_over_the_terrace_site_eV": 0.113, "nearest_neighbours_A": "1 Cu at 2.52, 1 Cu at 2.53, 2 Cu at 2.56", "distance_beyond_the_edge's_row_A": -1.27, "height_over_the_edge's_row_A": 1.82, "most_displaced_atom_of_the_slab": "Cu, by 0.07 Å", "adatom's_Bader_charge_e": 0.64, "adatom's_Hirshfeld_moment_muB": 2.65, "cell's_moment_muB": 3.31, "change_in_the_work_function_eV": -0.68, "atoms_around_the_adatom_A": "Nb 0.00 0.00 0.00; Cu -1.29 -0.98 -1.93; Cu 1.31 -0.98 -1.93; Cu -1.28 1.56 -1.58; Cu 1.29 1.55 -1.58; Cu 0.01 0.59 -3.46"}, "saddle of the descent by a hop": {"energy_over_the_terrace_site_eV": 1.248, "nearest_neighbours_A": "2 Cu at 2.46", "distance_beyond_the_edge's_row_A": 0.65, "height_over_the_edge's_row_A": 1.91, "most_displaced_atom_of_the_slab": "Cu, by 0.08 Å", "adatom's_Bader_charge_e": 0.51, "adatom's_Hirshfeld_moment_muB": 3.41, "cell's_moment_muB": 3.94, "change_in_the_work_function_eV": -0.8, "adatom's_rough_share_of_the_motion_along_the_path": 0.93, "atoms_around_the_adatom_A": "Nb 0.00 0.00 0.00; Cu -1.31 -0.35 -2.05; Cu 1.32 -0.35 -2.05; Cu 0.00 1.27 -3.34; Cu -1.25 -2.80 -2.30; Cu 1.26 -2.80 -2.30; Cu 0.01 -1.29 -3.88"}, "saddle of the descent by exchange": {"energy_over_the_terrace_site_eV": 0.492, "nearest_neighbours_A": "1 Cu at 2.40, 1 Cu at 2.43, 1 Cu at 2.59, 1 Cu at 2.66", "distance_beyond_the_edge's_row_A": -1.04, "height_over_the_edge's_row_A": 1.46, "most_displaced_atom_of_the_slab": "Cu, by 0.87 Å", "adatom's_Bader_charge_e": 0.75, "adatom's_Hirshfeld_moment_muB": 2.22, "cell's_moment_muB": 2.94, "change_in_the_work_function_eV": -0.47, "adatom's_rough_share_of_the_motion_along_the_path": 0.34, "atoms_around_the_adatom_A": "Nb 0.00 0.00 0.00; Cu -0.78 -1.52 -1.69; Cu -0.69 2.09 -1.03; Cu 1.85 1.34 -1.21; Cu 1.80 -1.20 -1.54; Cu 0.52 0.32 -3.02; Cu -3.07 1.30 -1.21; Cu -1.91 0.32 -3.07; Cu -3.21 -1.19 -1.58; Cu 0.64 2.84 -2.78; Cu 0.58 -2.19 -3.54"}, "site at the step's foot": {"energy_over_the_terrace_site_eV": -0.772, "nearest_neighbours_A": "1 Cu at 2.55, 1 Cu at 2.56, 1 Cu at 2.58, 2 Cu at 2.59", "distance_beyond_the_edge's_row_A": 2.54, "height_over_the_edge's_row_A": 0.16, "most_displaced_atom_of_the_slab": "Cu, by 0.07 Å", "adatom's_Bader_charge_e": 0.77, "adatom's_Hirshfeld_moment_muB": 2.12, "cell's_moment_muB": 2.58, "change_in_the_work_function_eV": -0.4, "atoms_around_the_adatom_A": "Nb 0.00 0.00 0.00; Cu -1.29 -0.91 -2.00; Cu 1.31 -0.92 -2.00; Cu -1.26 1.59 -1.60; Cu 0.02 -2.53 -0.54; Cu 1.30 1.57 -1.60; Cu -2.47 -2.44 -0.52; Cu 2.51 -2.45 -0.52; Cu 0.02 0.59 -3.56"}, "saddle along the step's foot": {"energy_over_the_terrace_site_eV": -0.466, "nearest_neighbours_A": "1 Cu at 2.43, 1 Cu at 2.51, 2 Cu at 2.67", "distance_beyond_the_edge's_row_A": 2.38, "height_over_the_edge's_row_A": 0.3, "most_displaced_atom_of_the_slab": "Cu, by 0.25 Å", "adatom's_Bader_charge_e": 0.75, "adatom's_Hirshfeld_moment_muB": 2.3, "cell's_moment_muB": 2.77, "change_in_the_work_function_eV": -0.41, "adatom's_rough_share_of_the_motion_along_the_path": 0.88, "atoms_around_the_adatom_A": "Nb 0.00 0.00 0.00; Cu 0.00 -0.79 -2.30; Cu 0.00 1.76 -1.79; Cu -1.23 -2.28 -0.62; Cu 1.24 -2.28 -0.62; Cu -2.48 -0.67 -1.98; Cu 2.49 -0.68 -1.99; Cu -2.47 1.76 -1.68; Cu 2.48 1.75 -1.68; Cu -1.28 0.77 -3.69; Cu 1.29 0.77 -3.69; Cu 0.00 -3.27 -2.53"}, "rearranged structure": {"energy_over_the_terrace_site_eV": -1.012, "nearest_neighbours_A": "1 Cu at 2.58, 2 Cu at 2.60, 2 Cu at 2.61, 1 Cu at 2.64, 1 Cu at 2.68, 1 Cu at 2.69", "distance_beyond_the_edge's_row_A": -0.05, "height_over_the_edge's_row_A": 0.28, "most_displaced_atom_of_the_slab": "Cu, by 2.58 Å, with its neighbours 1 Cu at 2.41, 2 Cu at 2.42, 1 Cu at 2.44, 1 Nb at 2.64 Å", "adatom's_Bader_charge_e": 0.88, "adatom's_Hirshfeld_moment_muB": 1.58, "cell's_moment_muB": 2.32, "change_in_the_work_function_eV": -0.12, "atoms_around_the_adatom_A": "Nb 0.00 0.00 0.00; Cu 0.00 -2.51 -0.61; Cu 2.59 0.12 -0.25; Cu -2.59 0.12 -0.25; Cu -1.25 -0.85 -2.13; Cu 1.25 -0.86 -2.13; Cu 0.00 2.64 0.11; Cu 1.29 1.64 -1.68; Cu -1.30 1.66 -1.67; Cu -2.48 -2.34 -0.57; Cu 2.49 -2.34 -0.57; Cu 0.00 0.70 -3.66"}}, "clean_surface": {"work_function_eV": {"r²SCAN+rVV10": 4.56, "PBEsol": 4.6, "RPBE": 4.28}}, "free_atom": {"moment_muB": {"r²SCAN+rVV10": 5.0, "PBEsol": 5.0, "RPBE": 5.0}, "has_fractional_occupations_in": ["PBEsol"]}, "notes_on_the_results": {"doubts": ["The search met a structure in which the atom has gone beneath the surface, or displaced or reacted with its atoms, and which is 0.24 eV lower in r²SCAN+rVV10. So any barriers are those of a metastable adatom. In r²SCAN+rVV10 that structure is the exchange's end.", "The methods give the adatom unlike spins at its lowest site, with 2.1 μB in r²SCAN+rVV10, 1.1 μB in PBEsol and 2.0 μB in RPBE."]}, "run_times": ["r²SCAN+rVV10 relaxation of a bulk metal in the DFT code (1 atoms): 8 s on 8 vCPUs (AMD EPYC).", "r²SCAN+rVV10 relaxation of a clean slab (80 atoms): 394 s on 16 vCPUs (AMD EPYC).", "search for sites and paths on the learned potential PET-MAD-S v1.6.0 (81 atoms): 285 s on 8 vCPUs (Intel Xeon).", "r²SCAN+rVV10 single points that steer the search in the DFT code, 6 runs (81 atoms): 286 to 489 s each on 16 vCPUs (AMD EPYC, AMD EPYC 9755, Intel Xeon).", "search for sites and paths on the learned potential PET-OMat-S v1.0.0, corrected to the DFT points so far, 3 runs (81 atoms): 156 to 281 s each on 8 vCPUs (AMD EPYC, Intel Xeon).", "r²SCAN+rVV10 points that settle a minimum, and its search for lower states, in the DFT code, 4 runs (81 atoms): 761 to 1,905 s each on 16 vCPUs (AMD EPYC, Intel Xeon).", "r²SCAN+rVV10 points that settle a saddle, and its search for lower states, in the DFT code, 4 runs (81 atoms): 808 to 1,397 s each on 16 vCPUs (AMD EPYC, Intel Xeon).", "r²SCAN+rVV10 single point of a clean slab, with the search for lower states, in the DFT code (80 atoms): 399 s on 16 vCPUs (AMD EPYC).", "r²SCAN+rVV10 states of a free atom in the DFT code (1 atoms): 89 s on 8 vCPUs (AMD EPYC).", "r²SCAN+rVV10 single points for the adatom's vibrations in the DFT code, 6 runs (81 atoms): 763 to 2,526 s each on 16 vCPUs (Intel Xeon).", "PBEsol relaxation of a bulk metal in the DFT code (1 atoms): 7 s on 8 vCPUs (AMD EPYC).", "PBEsol relaxation of a clean slab, 2 runs (80 atoms): 33 to 232 s each on 16 vCPUs (AMD EPYC).", "PBEsol single point of a clean slab, with the search for lower states, in the DFT code (80 atoms): 256 s on 16 vCPUs (AMD EPYC).", "PBEsol states of a free atom in the DFT code (1 atoms): 28 s on 8 vCPUs (AMD EPYC).", "PBEsol points that settle a minimum, and its search for lower states, in the DFT code, 3 runs (81 atoms): 316 to 326 s each on 16 vCPUs (AMD EPYC).", "PBEsol points that settle a saddle, and its search for lower states, in the DFT code, 4 runs (81 atoms): 360 to 456 s each on 16 vCPUs (AMD EPYC).", "RPBE relaxation of a bulk metal in the DFT code (1 atoms): 6 s on 8 vCPUs (AMD EPYC).", "RPBE relaxation of a clean slab, 2 runs (80 atoms): 34 to 230 s each on 16 vCPUs (AMD EPYC).", "RPBE single point of a clean slab, with the search for lower states, in the DFT code (80 atoms): 323 s on 16 vCPUs (AMD EPYC).", "RPBE states of a free atom in the DFT code (1 atoms): 17 s on 8 vCPUs (AMD EPYC).", "RPBE points that settle a minimum, and its search for lower states, in the DFT code, 3 runs (81 atoms): 447 to 1,175 s each on 16 vCPUs (AMD EPYC, Intel Xeon).", "RPBE points that settle a saddle, and its search for lower states, in the DFT code, 4 runs (81 atoms): 417 to 2,027 s each on 16 vCPUs (AMD EPYC, Intel Xeon)."]}